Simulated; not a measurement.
{"step": "Co(PF2)(PF3)* → Co(PF3)* + PF2*", "face": "CoAl(110)", "about": "Part of a network of reactions for the thermal atomic layer deposition of CoAl on itself. The slab was cut from the crystal at rev-vdW-DF2's lattice (a = 2.839 Å), and is 6.2 Å thick, with its lowest 50% of atoms held and Al and Co outermost. It's the face that NiAl and RhAl have lowest in rev-vdW-DF2, and its surface energy is 5% above that of CoAl's own lowest, (210), at the middle of the film's range of chemical potentials. In rev-vdW-DF2's tests of this slab with Cl, CO and an adatom, a finer k-mesh than the energies' moved an energy of adsorption by up to 0.02 eV (0.8%), a wider cell (where the site was the same) by 0.006 eV (0.3%), and more held layers by 0.04 eV (1.9%), where the percentages are of those energies' mean size. The clean slab has no moment in rev-vdW-DF2, but r²SCAN+rVV10 has a magnetic state that is 41 meV an atom lower, which isn't used.", "method": "Plane-wave PAW DFT in our DFT code. rev-vdW-DF2 made the structures and vibrations, from starts that learned potentials proposed, and r²SCAN+rVV10, optB88-vdW and RPBE are single points on those structures. optB88-vdW is close kin to rev-vdW-DF2, so their agreement shows little, and RPBE has no dispersion, so it binds large fragments too weakly. A star marks what is adsorbed. Each fragment is alone in its cell on a clean face, where a film that grows is crowded and rough. Energies are electronic, with no zero-point energy unless they say so. The slab is Al32Co32, with its lowest 32 atoms held, in a cell of 0.91 nm² by 25 Å, with a dipole correction. Its k-mesh is 2×2 shifted for structures and 3×3 shifted for energies, which are extrapolated from a Gaussian smearing of 0.2 eV. Each energy had a search for lower electronic states. rev-vdW-DF2's also tested for a magnet, and the other methods have spin only where it found one. Wavenumbers are with the slab held still, so by the reduced mass the stretch of a bond to one of its atoms is too low, by up to about half where that atom is much the lighter. Reactants and products are each at their lowest found, and apart, from runs that aren't among those timed here. Atoms count as bonded within 1.22 times the sum of their covalent radii plus 0.1 Å, and hollows of different stacking aren't told apart.", "search": "The learned potential PET-MAD began 18 scans and 40 guesses with the bonds half made, and refined the lowest, which it also tried at 24 other places. Another learned potential climbed from 32 copies of the lowest tops. DFT tried 3 of the lowest paths, and a lower one may exist. Moves between sites and conformers are taken to be faster than the step. One calculator jumped between all these structures, which is the likely cause of any warning on its trajectory's energy.", "known_errors": ["Against 15 barriers of small molecules on Ru, Rh, Ir and NiAl, derived from measurements (three are those of functionals that match molecular beams, one of them RPBE), the mean absolute error was 0.41 eV (46% of the mean size) in rev-vdW-DF2, 0.50 (55%) in r²SCAN+rVV10, 0.35 (39%) in optB88-vdW and 0.16 (18%) in RPBE. On average rev-vdW-DF2 put the 7 from the gas 0.56 eV (77%) too low, the 5 splittings on the surface 0.29 eV (31%) too low and the 3 recombinations 0.28 eV (22%) too high. In rev-vdW-DF2, 29 differences between them of over 0.2 eV (0.87 on average) were 58% off, and 86% had the right sign. So rev-vdW-DF2 missed our pass mark (0.2 eV and 25%, with differences under 50% off and 85% right in sign). RPBE met it. Trends between faces are barely tested. No measured case had a halogen, a precursor or a large ligand, or was on Mo or a silicide.", "In all 26 whole reactions that were checked against tabulated enthalpies (of metal halides, carbonyls and RuO₄), all four methods put the way from the gaseous precursor to the film too far uphill, by a mean 1.6 to 1.9 eV a molecule (47% to 57% of the mean size). Their spread doesn't show this error, and how it's shared among the steps is unknown.", "A random 162 steps were searched again on PET-MAD alone, about three times as hard and from another seed. In rev-vdW-DF2 its top was over 0.1 eV lower (about 14% of a typical barrier) in 24, and that much higher in 11. Only 10 of the lower ones were converged saddles that lead to the products, and those were at most 0.5 eV lower.", "As a test of the program alone, VASP made r²SCAN+rVV10 single points on the same structures for 1099 steps of smaller fragments without spin. Its barriers differed from our DFT code's by a mean 0.004 eV (0.6% of their mean size), and by at most 0.03."], "outcome": "The top is a saddle that was converged on DFT's forces, with a negative curvature along its mode. DFT relaxations from its two sides gave the structures before and after it. Those could stop at 0.05 eV/Å, so either may be a shelf and no true minimum. The Co–F distance is already 2.41 Å in the minimum before this saddle, which is past what counts as a bond. DFT also followed that first stretch, and its top lies 0.08 eV lower in rev-vdW-DF2, though that is no converged saddle.", "top_above_the_reactants_eV": {"rev-vdW-DF2": 0.73, "optB88-vdW": 0.7, "RPBE": 0.5}, "reaction_energy_eV": {"rev-vdW-DF2": -0.02, "optB88-vdW": 0.06, "RPBE": 0.1, "signs": "differ"}, "rates": {"about": "By transition-state theory, at kT/h over the highest in free energy of the top and the two sides, with no tunnelling, diffusion or count of equivalent paths. Where two fragments meet, a constant is per site, and is to be multiplied by both coverages. The adsorbate's atoms vibrate harmonically on a rigid slab, with imaginary modes and those under 50 cm⁻¹ raised to that, which understates the entropy of what is loosely bound.", "°C": [200, 300, 400], "forward": {"rev-vdW-DF2_zero_point_change_to_the_top_eV": -0.03, "rev-vdW-DF2_prefactor_over_the_top_at_300_°C_per_s": "3.9e+12", "log10_rate_constant_per_s": {"rev-vdW-DF2": [5.1, 6.4, 7.4], "r²SCAN+rVV10": [4.6, 6.0, 7.0], "optB88-vdW": [5.5, 6.8, 7.7], "RPBE": [7.5, 8.5, 9.1], "range": [2.9, 2.5, 2.1], "range_without_RPBE": [0.9, 0.8, 0.7]}}, "backward": {"rev-vdW-DF2_zero_point_change_to_the_top_eV": 0.0, "rev-vdW-DF2_prefactor_over_the_top_at_300_°C_per_s": "5.6e+12", "log10_rate_constant_per_s": {"rev-vdW-DF2": [4.7, 6.1, 7.1], "r²SCAN+rVV10": [3.6, 5.2, 6.3], "optB88-vdW": [6.0, 7.1, 8.0], "RPBE": [8.4, 9.2, 9.7], "range": [4.8, 4.0, 3.4], "range_without_RPBE": [2.4, 1.9, 1.7]}}}, "in_rev-vdW-DF2": {"apart": {"Co(PF2)(PF3)*": "Co to 2 Al and 2 Co; P to 1 Co", "Co(PF3)*": "Co to 2 Al and 2 Co; P to 1 Co", "PF2*": "P to 2 Al and 2 Co"}, "along_the_path": {"before": {"eV_against_the_top_on_the_structures_mesh": -0.08, "parting_Co1–F8_Å": 2.41, "bonded": "Co to 2 Al and 1 Co; P to 2 Al and 2 Co"}, "top": {"eV_against_the_top_on_the_structures_mesh": 0.0, "parting_Co1–F8_Å": 2.97, "bonded": "Co to 2 Al and 1 Co; P to 2 Al and 2 Co"}, "after": {"eV_against_the_top_on_the_structures_mesh": -0.59, "parting_Co1–F8_Å": 4.13, "bonded": "Co to 2 Al and 2 Co; P to 2 Al and 2 Co"}}, "at_the_top": {"bonds_to_the_slab_Å": {"Co1–Co(s)": [2.22], "Co1–Al(s)": [2.39, 2.85], "P7–Co(s)": [2.11, 2.11], "P7–Al(s)": [2.72, 2.72]}, "own_bonds_Å": {"Co1–P3": 2.12, "F2–P3": 1.58, "P3–F4": 1.58, "P3–F5": 1.58, "F6–P7": 1.61, "P7–F8": 1.64}, "bader_charge_e": -0.74, "bader_charges_e": {"Co1": -0.15, "F2": -0.79, "P3": 2.3, "F4": -0.81, "F5": -0.79, "F6": -0.8, "P7": 1.11, "F8": -0.81}, "work_function_eV": {"clean": 5.0, "with_it": 5.35}, "d_band_centre_of_the_bonded_atoms_when_clean_eV": -0.72, "moment_of_the_cell_μB": 1.69, "largest_move_of_a_slab_atom_Å": 0.17, "wavenumbers_cm-1": "44i 13 30 40 75 106 115 122 124 180 195 212 237 280 310 336 339 409 476 685 751 799 819 826", "structure_Å": "Co1 0.00 0.00 1.74; F2 -0.10 2.55 3.60; P3 0.70 1.22 3.32; F4 2.15 1.85 3.26; F5 0.77 0.69 4.81; F6 2.50 -4.11 2.70; P7 1.54 -3.46 1.57; F8 0.59 -2.75 2.70; Al(s) 1.61 -0.04 -0.02; Al(s) -0.21 -2.19 -0.08; Co(s) -0.98 0.08 -0.25; Al(s) 3.28 -4.72 -0.09; Co(s) 2.31 -2.39 -0.08; Co(s) 0.76 -4.55 -0.06"}}, "doubts": ["Some of these results are doubtful; see the notes after them."], "notes_on_the_results": {"doubts": ["Co(PF3)* has a moment, but r²SCAN+rVV10 would make the whole slab a magnet. So that method ran without spin, and its energy includes rev-vdW-DF2's change with spin, of -0.38 eV.", "The top has a moment, but r²SCAN+rVV10 would make the whole slab a magnet. So that method ran without spin, and its energy includes rev-vdW-DF2's change with spin, of -0.31 eV."]}, "run_times": ["a search for a fragment's poses with the learned potential PET-MAD (72 atoms): 565 s on 16 vCPUs (AMD EPYC).", "a search for a step's saddles with the learned potential PET-MAD (72 atoms): 660 s on 16 vCPUs (AMD EPYC).", "rev-vdW-DF2 search for a saddle and its ends in our DFT code, with the learned potential PET-MAD choosing the steps, 6 runs (72 atoms): 434 to 4,441 s each on 16 vCPUs (AMD EPYC, Intel Xeon).", "rev-vdW-DF2 relaxation of a slab in our DFT code (64 atoms): 17 s on 16 vCPUs (AMD EPYC).", "rev-vdW-DF2 single point on a slab in our DFT code, with a search for lower electronic states, 4 runs (64 to 72 atoms): 11 to 398 s each on 16 vCPUs (AMD EPYC).", "r²SCAN+rVV10 single point on a slab in our DFT code, with a search for lower electronic states, 2 runs (64 to 72 atoms): 66 to 75 s each on 16 vCPUs (AMD EPYC).", "optB88-vdW single point on a slab in our DFT code, with a search for lower electronic states, 2 runs (64 to 72 atoms): 23 to 507 s each on 16 vCPUs (AMD EPYC, Intel Xeon).", "RPBE single point on a slab in our DFT code, with a search for lower electronic states, 2 runs (64 to 72 atoms): 18 to 287 s each on 16 vCPUs (AMD EPYC).", "searches for saddles and their ends with a learned potential, and not DFT (72 atoms): 43 s on one shared H100.", "rev-vdW-DF2 force constants of an adsorbate by finite differences in our DFT code, 2 runs (72 atoms): 1,259 to 2,186 s each on 16 vCPUs (Intel Xeon)."]}